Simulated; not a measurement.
{"formula": "CaLaIn6", "space_group": "P4/mmm", "property": "Bader charges", "method": {"name": "r²SCAN, with Bader's analysis of the density", "program": "our DFT code", "known_error": "In our tests on over 100 crystals, our DFT code's and VASP's mean charges of an element differed by 0.01 e in the median, and by about 0.3 e at most, in perchlorates, where our DFT code's match a calculation with all the electrons."}, "notes": ["A Bader charge is not an oxidation state: in a salt it's usually smaller, and in an alloy it also counts how the atoms share the space.", "Our own script averages the atoms' charges, and gives any maximum of the density on a bond between two like atoms of a non-metal or metalloid to those atoms.", "Electrons between the atoms, as in an electride, count as an atom's unless the density has a maximum there."], "structure": {"cell": {"a": 4.735, "c": 9.415}, "sites": [["Ca", "1a", 0, 0, 0], ["La", "1b", 0, 0, 0.5], ["In", "1c", 0.5, 0.5, 0], ["In", "1d", 0.5, 0.5, 0.5], ["In", "4i", 0, 0.5, 0.2436]], "relaxed_in": "r²SCAN", "starting_structure": "a calculated one from the Alexandria database"}, "values": {"mean_charges_e": {"Ca": 1.29, "La": 1.23, "In": -0.42}, "mean_basin_volumes_Å3": {"Ca": 14.5, "La": 23.8, "In": 28.8}}, "ground_state": {"method": "r²SCAN", "program": "our DFT code", "energy_above_hull_meV_per_atom": 30, "magnetic_order": "none"}, "run_times": {"this_property": ["Our DFT code, r²SCAN single point with Bader charges (8 atoms, 432 k-points): 18 s on 4 vCPUs (AMD EPYC)."]}}